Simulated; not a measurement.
{"material": "amorphous Zn₄₅In₃₄Sn₂₁ oxide", "nominal_atomic_percent": {"In": 14.29, "O": 57.98, "Sn": 8.82, "Zn": 18.91}, "how_its_cells_were_made": "The learned potential PET-MAD-S 1.6 cooled 6 melts of about 99 atoms (starting temperature 3200 to 4000 K) at 71 to 240 K/ps, with its pressure corrected to DFT's, to 45% of their starting temperature, and then to 300 K in a few ps. VASP, in r²SCAN+rVV10 without spin, then relaxed each glass's atoms and volume at 0 K. Springs kept the hot anions from pairing. So fast a quench leaves more disorder than a real glass has, and the composition may really crystallise or unmix.", "cell": "Number 3 of 6. One cell's values scatter about the glass's.", "atoms_in_the_cell": {"In": 14, "O": 58, "Sn": 9, "Zn": 19}, "structure": {"method": "A learned potential's quench, last relaxed in r²SCAN+rVV10 by our DFT code.", "cubic_cell_side_angstrom": 10.847, "positions_angstrom": {"In": [[1.2, 7.17, 4.22], [8.53, 6.44, 5.32], [4.24, 1.37, 5.34], [5.75, 9.14, 0.34], [7.31, 4.19, 1.85], [2.92, 6.86, 1.03], [2.91, 3.6, 0.77], [1.26, 2.45, 6.44], [5.69, 4.9, 6.36], [2.22, 1.21, 3.07], [0.21, 4.97, 1.6], [6.8, 9.92, 3.76], [2.6, 0.16, 0.1], [8.67, 7.11, 2.29]], "O": [[5.27, 8.57, 4.16], [6.53, 10.53, 1.74], [3.64, 0.01, 2.03], [1.76, 3.97, 7.69], [9.81, 4.75, 8.61], [2.48, 7.79, 5.78], [8.42, 8.52, 4.01], [1.1, 0.78, 9.61], [4.51, 10.55, 10.22], [7.7, 10.37, 10.03], [5.6, 5.26, 1.8], [1.74, 1.77, 1.14], [9.37, 1.76, 0.97], [7.94, 7.64, 6.91], [2.2, 8.92, 10.76], [6.43, 2.42, 0.85], [6.18, 1.54, 8.83], [7.38, 7.74, 0.78], [4.63, 7.9, 1.64], [5.84, 0.89, 4.14], [2.02, 8.14, 2.62], [10.47, 6.63, 6.29], [2.5, 2.55, 4.74], [3.31, 9.59, 7.68], [1.8, 5.19, 4.97], [9.88, 8.93, 1.72], [9.29, 1.84, 8.7], [5.48, 7.67, 9.62], [7.74, 1.9, 6.59], [2.43, 5.08, 2.31], [0.31, 9.01, 4.93], [0.81, 0.51, 6.53], [10.34, 6.17, 3.46], [2.99, 10.59, 4.7], [7.02, 4.73, 10.2], [3.8, 5.41, 10.61], [5.1, 6.76, 7.11], [4.99, 4.24, 8.26], [9.24, 10.04, 7.65], [3.69, 1.53, 7.32], [9.0, 5.3, 1.11], [0.87, 6.57, 0.45], [0.9, 3.89, 10.74], [6.25, 10.08, 7.46], [3.92, 2.8, 2.56], [10.27, 3.24, 5.87], [0.14, 3.38, 2.99], [9.45, 7.48, 9.5], [7.43, 6.03, 3.62], [5.12, 3.31, 5.15], [3.91, 2.52, 10.13], [8.59, 0.38, 3.77], [0.26, 0.55, 3.24], [8.08, 3.09, 3.43], [2.16, 6.48, 8.53], [7.76, 4.7, 6.36], [4.55, 5.82, 4.57], [0.73, 8.94, 7.8]], "Sn": [[4.66, 0.1, 8.32], [1.86, 9.7, 6.18], [9.97, 9.79, 3.6], [9.63, 1.94, 2.92], [3.46, 4.27, 3.93], [9.78, 8.05, 7.61], [5.8, 3.2, 9.88], [8.97, 3.39, 7.38], [7.81, 0.49, 8.13]], "Zn": [[3.69, 9.19, 3.03], [6.36, 8.07, 7.91], [4.15, 6.16, 8.8], [2.23, 8.38, 8.93], [10.84, 0.09, 8.29], [7.03, 2.35, 4.86], [8.79, 5.63, 9.98], [5.23, 1.27, 2.12], [1.66, 5.94, 6.77], [4.36, 7.62, 5.57], [3.32, 3.2, 8.4], [5.61, 6.74, 3.1], [0.11, 2.06, 10.67], [10.81, 4.52, 4.56], [7.7, 0.85, 0.6], [5.86, 6.25, 0.14], [0.68, 8.44, 0.96], [8.66, 8.81, 10.58], [0.86, 5.14, 9.28]]}}, "density": {"method": "The volume that VASP's r²SCAN+rVV10 gave after the learned potential's quench.", "known_error": "It was 4% from the measured density (root mean square) in 45 oxide glasses and dense films.", "g_per_cm3": 6.31}, "thermal_conductivity": {"method": "Calculated by the harmonic theory of Allen and Feldman, in r²SCAN+rVV10 without spin, by our plane-wave PAW DFT code. That relaxed the cell's atoms again at its volume, to 0.003 eV/Å, and found its force constants by perturbation theory, at 500 eV and Γ. They were interpolated to 4×4×4 wavevectors, with the long-ranged forces of the Born charges. A mode's diffusivity sums its couplings to the others by the heat flux, and we gave that sum's delta function a Gaussian's standard deviation of 0.95 meV, which is four spacings of the lower half of the modes. The modes have Bose–Einstein statistics, and the structure is frozen at every temperature. Anharmonicity, the long free paths of sound waves, any electrons' heat and a film's interfaces are left out.", "known_error": "It usually reads low, and it failed its check on films. For about 55 bulk oxide glasses at room temperature, it gave a median 0.8 of the measured value, and 0.65 to 1.1 for eight in ten. About a quarter of those were measured as diffusivities, which we multiplied by our own heat capacities. For 19 oxide and nitride films the median was 0.8 too, but that range was 0.5 to 1.6, and it predicted the changes between one laboratory's films no better than assuming none. In–Zn and In–Ga–Zn oxides read 0.45 to 0.75, and no oxide of Hf or Zr could be checked. Other temperatures are nearly unchecked, and the cold values can be much lower still, as Si₃N₄'s was at 100 K.", "at_300_k_w_per_m_k": 0.785, "along_x_y_and_z_at_300_k_w_per_m_k": [0.787, 0.844, 0.723], "by_temperature_w_per_m_k": {"100 K": 0.454, "150 K": 0.588, "200 K": 0.68, "250 K": 0.742, "300 K": 0.785, "400 K": 0.836, "500 K": 0.864, "600 K": 0.88}}, "dielectric_response": {"method": "Perturbation theory in r²SCAN+rVV10 by our DFT code, on a shifted 2×2×2 mesh, with the ions' part from the harmonic modes at Γ. One soft mode can dominate that part in a cell.", "known_error": "These weren't themselves checked against measurements. In 356 oxide cells both constants were a median 2% above those of a method in VASP, whose static constant erred by about 25% against measured oxides. That one was 1.6 to 1.8 times too high for five of nine films with much La or Zr, and only 0.4 to 0.6 of the four highest measured constants, those of Nb₂O₅, SrTa₂O₆, LaLuO₃ and a bismuth borate.", "electronic_dielectric_constant": 4.39, "static_dielectric_constant": 14.2, "mean_born_charges_e": {"In": 3.2, "O": -2.09, "Sn": 3.91, "Zn": 2.17}}, "notes_on_the_results": {"remarks": ["1 of the 6 melts showed Bragg peaks at first, and ended amorphous only when cooled again, faster."]}, "run_times": ["r²SCAN+rVV10 relaxation, perturbation theory with a field and Allen–Feldman sums in our DFT code (100 atoms): 756 s on 16 vCPUs (AMD EPYC)."]}